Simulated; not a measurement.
{"step": "Si2* → 2 Si*", "face": "Ru(10-15)", "about": "Part of a survey of atoms and small clusters of C, B, Si and P, some with N or O, which a precursor or co-reactant might leave in the thermal atomic layer deposition of Ru on itself. The slab was cut from the crystal at rev-vdW-DF2's lattice (a = 2.711, c = 4.276 Å), and is 7.2 Å thick, with its lowest 50% of atoms held. It has narrow (0001) terraces, between steps of both close-packed sorts. In rev-vdW-DF2's tests of this slab with Cl, CO and an adatom, a finer k-mesh than the energies' moved an energy of adsorption by up to 0.01 eV (0.6%), a wider cell (where the site was the same) by 0.01 eV (0.6%), and more held layers by 0.13 eV (7.0%), where the percentages are of those energies' mean size.", "method": "Plane-wave PAW DFT in our DFT code. rev-vdW-DF2 made the structures and vibrations, from starts that learned potentials proposed, and r²SCAN+rVV10, optB88-vdW and RPBE are single points on those structures. optB88-vdW is close kin to rev-vdW-DF2, so their agreement shows little, and RPBE has no dispersion, so it binds large fragments too weakly. A star marks what is adsorbed. Each fragment is alone in its cell on a clean face, where a film that grows is crowded and rough. Energies are electronic, with no zero-point energy unless they say so. The slab is Ru80, with its lowest 40 atoms held, in a cell of 1.35 nm² by 20 Å, with a dipole correction. Its k-mesh is 2×2 shifted for structures and 3×3 for energies, which are extrapolated from a Gaussian smearing of 0.2 eV. Each energy had a search for lower electronic states. rev-vdW-DF2's also tested for a magnet, and the other methods have spin only where it found one. Wavenumbers are with the slab held still, so by the reduced mass the stretch of a bond to one of its atoms is too low, by up to about half where that atom is much the lighter. Reactants and products are each at their lowest found, and apart, from runs that aren't among those timed here. Atoms count as bonded within 1.22 times the sum of their covalent radii plus 0.1 Å, and hollows of different stacking aren't told apart.", "search": "The learned potential PET-MAD began 18 scans and 40 guesses with the bonds half made, and refined the lowest, which it also tried at 24 other places. Another learned potential climbed from 32 copies of the lowest tops. DFT tried 2 of the lowest paths, and a lower one may exist. Moves between sites and conformers are taken to be faster than the step. One calculator jumped between all these structures, which is the likely cause of any warning on its trajectory's energy.", "known_errors": ["Against 15 barriers of small molecules on Ru, Rh, Ir and NiAl, derived from measurements (three are those of functionals that match molecular beams, one of them RPBE), the mean absolute error was 0.41 eV (46% of the mean size) in rev-vdW-DF2, 0.50 (55%) in r²SCAN+rVV10, 0.35 (39%) in optB88-vdW and 0.16 (18%) in RPBE. On average rev-vdW-DF2 put the 7 from the gas 0.56 eV (77%) too low, the 5 splittings on the surface 0.29 eV (31%) too low and the 3 recombinations 0.28 eV (22%) too high. In rev-vdW-DF2, 29 differences between them of over 0.2 eV (0.87 on average) were 58% off, and 86% had the right sign. So rev-vdW-DF2 missed our pass mark (0.2 eV and 25%, with differences under 50% off and 85% right in sign). RPBE met it. Trends between faces are barely tested. No measured case had a halogen, a precursor or a large ligand, or was on Mo or a silicide.", "No measured case had B, Si, P, a bare cluster or a C–C scission, and the error in an energy of formation grows with each atom.", "A random 162 steps were searched again on PET-MAD alone, about three times as hard and from another seed. In rev-vdW-DF2 its top was over 0.1 eV lower (about 14% of a typical barrier) in 24, and that much higher in 11. Only 10 of the lower ones were converged saddles that lead to the products, and those were at most 0.5 eV lower.", "As a test of the program alone, VASP made r²SCAN+rVV10 single points on the same structures for 1099 steps of smaller fragments without spin. Its barriers differed from our DFT code's by a mean 0.004 eV (0.6% of their mean size), and by at most 0.03."], "outcome": "The top is a saddle that was converged on DFT's forces, with a negative curvature along its mode. DFT relaxations from its two sides gave the structures before and after it. Those could stop at 0.05 eV/Å, so either may be a shelf and no true minimum.", "top_above_the_reactants_eV": {"rev-vdW-DF2": 0.72, "r²SCAN+rVV10": 0.86, "optB88-vdW": 0.63, "RPBE": 0.75, "range": "0.23 eV, 31% of their mean size (0.23 eV without RPBE)"}, "reaction_energy_eV": {"rev-vdW-DF2": -0.26, "r²SCAN+rVV10": -0.32, "optB88-vdW": -0.27, "RPBE": -0.23, "range": "0.09 eV, 33% of their mean size (0.06 eV without RPBE)", "signs": "agree"}, "rates": {"about": "By transition-state theory, at kT/h over the highest in free energy of the top and the two sides, with no tunnelling, diffusion or count of equivalent paths. Where two fragments meet, a constant is per site, and is to be multiplied by both coverages. The adsorbate's atoms vibrate harmonically on a rigid slab, with imaginary modes and those under 50 cm⁻¹ raised to that, which understates the entropy of what is loosely bound.", "°C": [200, 300, 400], "forward": {"rev-vdW-DF2_zero_point_change_to_the_top_eV": -0.01, "rev-vdW-DF2_prefactor_over_the_top_at_300_°C_per_s": "6.0e+12", "log10_rate_constant_per_s": {"rev-vdW-DF2": [5.2, 6.5, 7.5], "r²SCAN+rVV10": [3.8, 5.4, 6.5], "optB88-vdW": [6.2, 7.3, 8.2], "RPBE": [5.0, 6.3, 7.3], "range": [2.4, 1.9, 1.7], "range_without_RPBE": [2.4, 1.9, 1.7]}}, "backward": {"rev-vdW-DF2_zero_point_change_to_the_top_eV": -0.02, "rev-vdW-DF2_prefactor_over_the_top_at_300_°C_per_s": "6.8e+12", "log10_rate_constant_per_s": {"rev-vdW-DF2": [2.5, 4.4, 5.6], "r²SCAN+rVV10": [0.5, 2.7, 4.2], "optB88-vdW": [3.3, 5.0, 6.2], "RPBE": [2.6, 4.4, 5.7], "range": [2.8, 2.3, 2.0], "range_without_RPBE": [2.8, 2.3, 2.0]}}}, "in_rev-vdW-DF2": {"apart": {"Si2*": "Si to 5 Ru (×2)", "Si*": "Si to 5 Ru"}, "along_the_path": {"before": {"eV_against_the_top_on_the_structures_mesh": -0.7, "parting_Si1–Si2_Å": 2.87, "bonded": "Si to 5 Ru (×2)"}, "top": {"eV_against_the_top_on_the_structures_mesh": 0.0, "parting_Si1–Si2_Å": 4.06, "bonded": "Si to 5 Ru; Si to 4 Ru"}, "after": {"eV_against_the_top_on_the_structures_mesh": -1.0, "parting_Si1–Si2_Å": 5.42, "bonded": "Si to 5 Ru (×2)"}}, "at_the_top": {"bonds_to_the_slab_Å": {"Si1–Ru(s)": [2.42, 2.43, 2.53, 2.53, 2.61], "Si2–Ru(s)": [2.31, 2.62, 2.62, 2.69]}, "bader_charge_e": 0.61, "bader_charges_e": {"Si1": 0.29, "Si2": 0.32}, "work_function_eV": {"clean": 4.87, "with_it": 4.95}, "d_band_centre_of_the_bonded_atoms_when_clean_eV": -1.46, "largest_move_of_a_slab_atom_Å": 0.15, "wavenumbers_cm-1": "93i 137 213 226 294 328", "structure_Å": "Si1 0.00 0.00 0.43; Si2 -0.97 3.94 0.68; Ru(s) -0.01 -1.41 -1.54; Ru(s) -0.31 1.38 -1.55; Ru(s) -2.36 -0.25 -0.65; Ru(s) 2.21 -1.12 -0.10; Ru(s) 1.91 1.58 -0.09; Ru(s) -0.63 4.04 -1.60; Ru(s) -2.94 5.14 -0.69; Ru(s) -2.67 2.48 -0.67; Ru(s) 1.52 4.27 -0.09"}}, "doubts": ["Some of these results are doubtful; see the notes after them."], "notes_on_the_results": {"doubts": ["Si2* has Si and Si 2.87 Å apart, well beyond a single bond, so they're neighbours with at most a weak bond, and parting them may be no more than a hop."]}, "run_times": ["a search for a fragment's poses with the learned potential PET-MAD (82 atoms): 124 s on 16 vCPUs (AMD EPYC).", "a search for a step's saddles with the learned potential PET-MAD (82 atoms): 780 s on 16 vCPUs (Intel Xeon).", "rev-vdW-DF2 search for a saddle and its ends in our DFT code, with the learned potential PET-MAD choosing the steps, 2 runs (82 atoms): 519 to 986 s each on 16 vCPUs (AMD EPYC, Intel Xeon).", "rev-vdW-DF2 relaxation of a slab in our DFT code (80 atoms): 45 s on 16 vCPUs (AMD EPYC).", "rev-vdW-DF2 single point on a slab in our DFT code, with a search for lower electronic states, 3 runs (80 to 82 atoms): 34 to 478 s each on 16 vCPUs (AMD EPYC, Intel Xeon).", "r²SCAN+rVV10 single point on a slab in our DFT code, with a search for lower electronic states, 2 runs (80 to 82 atoms): 133 to 186 s each on 16 vCPUs (AMD EPYC).", "optB88-vdW single point on a slab in our DFT code, with a search for lower electronic states, 2 runs (80 to 82 atoms): 45 to 60 s each on 16 vCPUs (AMD EPYC).", "RPBE single point on a slab in our DFT code, with a search for lower electronic states, 2 runs (80 to 82 atoms): 31 to 43 s each on 16 vCPUs (AMD EPYC).", "searches for saddles and their ends with a learned potential, and not DFT (82 atoms): 15 s on one shared H100.", "rev-vdW-DF2 force constants of an adsorbate by finite differences in our DFT code (82 atoms): 508 s on 16 vCPUs (Intel Xeon)."]}